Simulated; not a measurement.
{"formula": "Sr2ZnSi", "space_group": "Amm2", "property": "orbital make-up of the electronic states", "method": {"name": "r²SCAN, with Löwdin's projections of the states", "program": "our DFT code", "known_error": "In our tests on 61 crystals, our DFT code and VASP agreed within 0.05 eV on a centre and 1 point on a share nine times in ten, but another choice of orbitals often changes a share by 10 to 60% of itself, and typically moves a centre by 0.1 eV, or by 0.3 for an early metal's d and 0.7 for a metal's p."}, "notes": ["Our DFT code projects the states on free atoms' orbitals, made orthogonal by Löwdin's method, and our own script averages over energy, so counts and shares are approximate.", "A shell's centre is the mean energy of the middle 80% of its filled states, over all its element's atoms, and its marks are the means around their 10% and 90% points. Its count includes its share of the bonds, so a formally empty shell has one too.", "In our tests against measurement (in arXiv:1505.05245 and arXiv:2007.11150), r²SCAN put the d states of Zn and Cd 1.6 to 3.2 eV too high.", "Energies are from the Fermi level, and states are counted down to −17 eV. A shell may have gaps between its marks, so its centre is a mean and needn't be a level. Weight in a distant band can pull a mark far out, and the centre too.", "Densities of states are of both spins, and are converged to about 5%, except beside narrow peaks and in dips. Those at the Fermi level are averaged over about 0.1 eV, so beside a steep edge they take in its tail.", "The rest of the states lies in shells that aren't named, such as most elements' outer s, or in no orbital, as between the atoms. Most metals' empty p shells aren't projected on, so their neighbours' counts and shares take in part of that weight.", "The empty d shell of Sr is projected on for the shares, and not for the counts.", "The d shell of Sr is wide enough to take in part of the neighbours' states, so its weight at the Fermi level can be too high."], "caution": "The crystal's structure or ground state is in some doubt; see the notes after the results.", "structure": {"cell": {"a": 4.333, "b": 4.674, "c": 11.742}, "sites": [["Sr", "2a", 0, 0, 0], ["Sr", "2b", 0.5, 0, 0.2812], ["Zn", "2a", 0, 0, 0.6894], ["Si", "2b", 0.5, 0, 0.5775]], "relaxed_in": "r²SCAN", "starting_structure": "a calculated one from the Alexandria database"}, "values": {"filled_shells": {"Zn 3d": {"electrons_per_atom": 10.0, "centre_eV": -7.18, "lower_mark_eV": -7.4, "upper_mark_eV": -6.9}, "Si 3p": {"electrons_per_atom": 4.2, "centre_eV": -1.53, "lower_mark_eV": -3.9, "upper_mark_eV": -0.4}}, "states_at_the_fermi_level_per_eV_per_atom": 0.37, "mean_states_per_eV_per_atom_in_ranges_from_the_fermi_level": {"−1.5 to 0 eV": 0.67, "−0.3 to 0 eV": 0.55, "0 to 0.3 eV": 0.44, "0 to 1.5 eV": 0.56}, "shares_at_the_fermi_level_percent": {"Sr 4d": 51, "Si 3p": 25, "the rest": 24}, "states_at_the_fermi_level_per_eV_per_atom_of_its_element": {"Sr 4d": 0.37, "Zn 3d": 0.007, "Si 3p": 0.37}}, "ground_state": {"method": "r²SCAN", "program": "our DFT code", "energy_above_hull_meV_per_atom": 46, "magnetic_order": "ferromagnetic", "kind_of_order_is_decided_in_this_method": false}, "notes_on_the_results": {"notes": ["Within 1.5 eV of the Fermi level the density of states, per eV and atom and averaged over about 0.1 eV, is highest (0.97) at −0.35 eV. It stays above half of that from −1.58 to −0.12 eV, which reaches beyond those 1.5 eV. Within 1.5 eV of the Fermi level it is lowest (0.36) at +0.05 eV.", "The remaining notes are on the crystal's structure and ground state.", "Another structure of this formula, one from Alexandria in space group P2_1/m, lies 17 meV per atom below the crystal.", "The magnetic order is undecided, since no order with opposed spins was tried. DFT often gives a metal weak moments that the real one lacks, so this one's may not be real."]}, "run_times": {"this_property": ["Our DFT code, r²SCAN single point with density of states, 2 runs (4 atoms, 8×8×8 k-mesh, 15×15×15 k-mesh for the density of states, spin-polarised): 50 s to 2.1 min each on 16 vCPUs (Intel Xeon).", "Of these, the runs added for the analysis of the shells (methods run: r²SCAN) used 13 vCPU-minutes.", "Of these, the runs added for the analysis of the Fermi level (methods run: r²SCAN) used 33 vCPU-minutes.", "A calculation may also rest on runs that weren't added for it."]}}